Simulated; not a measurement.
{"formula": "Ce8FeS17", "space_group": "C2/m", "property": "magnetic ground state among collinear orders", "method": {"name": "r²SCAN", "program": "dft", "known_error": "On compounds of Ce, Yb and the actinides in our tests, it told rightly whether a magnet has a net moment or is an antiferromagnet in 29 of 41, and gave moments to 30 of 43 that have no magnetic order. Its competing phases and elements may have used any of our builds. Put on one zero, their energies agreed within 0.13 meV per atom in nine of ten, but about one magnetic run in fifty ended in another state."}, "notes": ["The moments are spins alone, and a site's is that within a sphere whose radius is about 0.4 of its atom's shortest bond.", "A label such as Ce1 counts that element's sites, in the structure's order.", "r²SCAN leaves the 4f electron of trivalent Ce at the Fermi level, which can make an insulator a metal. A partly filled 4f shell has several states in r²SCAN, and a calculation can end in one that is up to 0.1 eV per atom above the lowest.", "Beside the open 4f shell of trivalent Ce, Eu or Yb, the gap in r²SCAN usually opens at the 4f levels, and was 4 to 8 times too narrow in our tests on five oxides.", "The moment on Ce is the spin alone, without the orbital moment, which opposes the spin and is usually larger."], "caution": "Some of these results are doubtful; see the notes after them.", "structure": {"cell": {"a": 13.399, "b": 8.515, "c": 10.535, "beta": 101.08}, "sites": [["Ce", "4i", 0.2057, 0, 0.4554], ["Ce", "4i", 0.3174, 0, 0.9775], ["Ce", "8j", 0.0588, 0.2449, 0.7044], ["Fe", "2a", 0, 0, 0], ["S", "2c", 0, 0, 0.5], ["S", "4i", 0.0576, 0, 0.2248], ["S", "4i", 0.2093, 0, 0.7211], ["S", "4i", 0.302, 0, 0.2425], ["S", "4i", 0.4797, 0, 0.8326], ["S", "8j", 0.1272, 0.3034, 0.4674], ["S", "8j", 0.132, 0.1905, 0.9721]], "relaxed_in": "r²SCAN", "starting_structure": "a guess, made by putting other elements into another crystal's structure, and relaxing or resizing it with learned potentials"}, "values": {"magnetic_order": "antiferromagnetic", "kind_of_order_is_decided_in_this_method": true, "net_moment_μB_per_formula_unit": 0.0, "site_moments_μB": {"Ce1": [0.07, -0.07], "Ce2": [0.08, -0.08], "Ce3": [0.46, -0.46, 0.06, -0.06], "Fe": [3.59, -3.59], "S2": [0.08, -0.08], "S7": [0.07, -0.07]}, "list_of_orders_from_another_structure_or_filling": [{"order": "the ground state's order (spins opposed in all of the Ce3–Ce3 pairs at 5.98 Å, none at 6.10 Å and all of the Ce3–Fe pairs at 3.94 Å)", "energy_meV_per_magnetic_atom": -24}, {"order": "spins opposed in none of the Ce3–Ce3 pairs at 5.98 Å, all at 6.10 Å and all of the Ce3–Fe pairs at 3.94 Å", "energy_meV_per_magnetic_atom": -18.5}, {"order": "spins opposed in all of the Ce3–Ce3 pairs at 4.29 Å, all at 5.98 Å, all at 6.10 Å, 2/3 at 6.70 Å and all of the Ce3–Fe pairs at 3.94 Å", "energy_meV_per_magnetic_atom": -15.8}, {"order": "parallel spins", "energy_meV_per_magnetic_atom": 0}]}, "ground_state": {"method": "r²SCAN", "program": "dft", "energy_above_hull_meV_per_atom": 39}, "notes_on_the_results": {"notes": ["By their coarse meshes of k-points, the list's energies can be several meV off.", "The runs in the list of orders had another structure, spin state or filling of the orbitals than the ground state, so their energies don't measure the coupling of its spins.", "Spins are opposed in half of the Fe–Fe pairs at 7.94 Å and in all at 8.52 Å. The spins form alternating (1 1 −1) layers, 6.2 Å apart.", "This is the lowest state found from seven collinear starts. The list's distances and energies, per Fe, are from rougher runs with fewer k-points, on the structure to which parallel spins first relaxed. With the two compared states relaxed and with the full k-points, this state lies 12.7 meV per Fe below parallel spins. The list leaves out further states, from −12.5 up.", "Parallel spins gain 25 meV per Fe by a distortion that changes the crystal's symmetry, to which an opposed order led, and the comparison allows for that. Much of that gain may come from another filling of the f orbitals, and not from the atoms' moves.", "In its magnetic order, a distortion shifts atoms by up to 0.02 Å, which is averaged out in the structure that is given."]}}